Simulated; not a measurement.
{"material": "amorphous Zr₇₇Al₂₃ oxide", "family": "amorphous high-κ oxides", "design": {"base": "Zr", "second": "Al", "second_percent": 23, "third": null, "third_percent": 0, "fourth": null, "fourth_percent": 0, "nitrogen": 0}, "nominal_atomic_percent": {"Al": 7.97, "O": 65.34, "Zr": 26.69}, "method": "One cell of this glass, which learned potentials quenched from the melt and DFT then relaxed. One cell's values scatter about the glass's. Springs kept the hot anions from pairing. So fast a quench leaves more disorder than a real glass has, and the composition may really crystallise or unmix. VASP then calculated the cells in r²SCAN+rVV10 at one k-point, without spin. A cell counts as relaxed if no force is over 0.15 eV/Å. A learned potential proposes how the ions follow a strain or a field, and directions in which it slides are pinned. That can leave one cell's modulus a fifth too high. The moduli are Voigt's averages, an upper bound. Neighbours are counted within 1.32 times the cation's usual distance to its three nearest anions, and their means are over the cations. The mean bond length averages each kind of bond's median. The formation energy is from the elements' crystals and molecules, whose runs had their own cutoff and k-meshes, with no correction. The electrons' responses are plain r²SCAN's. The spectrum is of independent electrons on a finer mesh, with the empty bands raised by HSE06's shift. Tauc's line is fitted where α is 30,000 to 200,000 per cm, and no gap is given where it ends well below the cells' lowest transitions. The index is at 633 nm, from ε∞ in a finite field, with that spectrum's dispersion.", "check_against_measurements": {"summary": "Against measurements on dense films and bulk glasses of oxides and oxynitrides, this method's mean error, and its root-mean-square error in a change, were: density 1% low and 5% (45 cases); Young's modulus 18% low and 21% (29 cases); index 1% high and 3% (34 cases); dielectric constant κ 3% low and 37% (76 cases); Tauc gap 13% low and 23% (31 cases, and 1 with no value). Over amorphous materials of all sorts, they were 1% high and 2% for 50 bond lengths, and 1% high and 13% for 53 coordination numbers. No formation energy or thermal conductivity was compared.", "properties": {"density": {"bar": "met", "least_change_taken_as_resolved": "12%"}, "Young's modulus": {"bar": "missed, with an error in a change of 21% (23% among films), against a bar of 11% and 64% for predicting no change", "least_change_taken_as_resolved": "26%"}, "refractive index": {"bar": "missed, with an error in a change of 4.1% among films, against a bar of 3.5% and 19% for predicting no change", "least_change_taken_as_resolved": "7%"}, "dielectric constant κ": {"bar": "missed, with an error in a change of 37% (45% among films), against a bar of 15% and 90% for predicting no change", "least_change_taken_as_resolved": "57%"}, "Tauc gap": {"bar": "missed, with an error in a change of 23%, against a bar of 9% and 39% for predicting no change", "least_change_taken_as_resolved": "26%"}, "mean bond length": {"bar": "missed, with an error in a change of 2.7% among films, against a bar of 2% and 22% for predicting no change", "least_change_taken_as_resolved": "4%"}, "mean coordination number": {"bar": "missed, with an error in a change of 13% (15% among films), against a bar of 10% and 69% for predicting no change", "least_change_taken_as_resolved": "17%"}}}, "known_limit": "In the comparison with measurements, five of nine films with much La or Zr had a calculated κ of 1.6 to 1.8 times the measured one, though two of LaLuO₃ had a third too little. So a rise in κ that comes from adding either may not be real.", "atoms_in_the_cell": {"Al": 8, "O": 64, "Zr": 26}, "density_g_per_cm3": 5.012, "youngs_modulus_gpa": 133.11, "mean_coordination": 6.0, "mean_bond_length_angstrom": 2.079, "formation_energy_ev_per_atom": -3.549, "bulk_modulus_gpa": 90.9, "shear_modulus_gpa": 52.992, "failures": [], "structure_from_the_learned_potential": {"cubic_cell_side_angstrom": 10.596, "positions_angstrom": {"Al": [[7.047, 4.996, 1.482], [2.5, 9.389, 7.879], [8.541, 1.758, 1.79], [0.812, 6.856, 8.346], [10.556, 5.517, 5.744], [8.753, 9.98, 10.41], [7.403, 1.38, 9.271], [7.593, 3.237, 4.014]], "O": [[0.067, 2.993, 9.608], [9.744, 10.326, 5.569], [9.815, 7.639, 8.229], [9.473, 5.221, 9.861], [3.264, 4.957, 3.366], [7.533, 2.774, 8.206], [5.735, 1.15, 8.873], [2.715, 4.561, 6.184], [5.21, 7.888, 6.887], [2.124, 5.395, 1.114], [4.862, 5.782, 5.455], [7.822, 8.451, 10.137], [0.413, 5.081, 4.106], [7.876, 10.391, 8.63], [2.315, 10.02, 9.597], [0.191, 7.659, 3.646], [9.735, 1.539, 7.773], [4.889, 3.554, 7.926], [10.223, 4.094, 6.756], [5.392, 5.031, 2.085], [8.33, 8.478, 3.442], [1.355, 1.354, 4.535], [8.951, 6.247, 5.47], [2.779, 8.978, 6.05], [9.871, 2.943, 1.685], [3.755, 10.408, 1.393], [4.042, 0.021, 4.057], [6.509, 10.225, 1.474], [6.912, 4.222, 10.534], [1.095, 6.567, 6.582], [1.072, 10.325, 7.314], [2.446, 7.714, 8.361], [10.22, 5.997, 1.673], [8.31, 1.126, 0.156], [1.83, 3.047, 1.641], [6.255, 3.434, 5.171], [6.806, 6.648, 4.189], [7.093, 2.084, 2.728], [2.48, 7.921, 1.378], [5.011, 8.156, 2.45], [2.764, 2.066, 9.392], [7.675, 8.568, 6.848], [4.257, 2.612, 3.24], [5.178, 9.345, 9.698], [4.77, 2.066, 0.79], [10.242, 10.02, 9.422], [3.897, 5.823, 8.156], [1.514, 5.24, 9.04], [7.174, 5.526, 7.794], [4.089, 2.083, 5.966], [3.873, 10.525, 7.672], [3.063, 7.326, 4.067], [8.944, 2.595, 4.891], [6.311, 0.376, 6.294], [1.645, 2.208, 7.141], [7.97, 4.593, 2.948], [0.774, 7.405, 10.175], [9.542, 0.674, 2.734], [0.872, 0.787, 0.56], [5.077, 6.725, 10.362], [7.639, 6.677, 1.356], [9.73, 9.01, 1.086], [1.289, 9.958, 2.683], [3.84, 4.443, 10.178]], "Zr": [[4.964, 6.445, 3.467], [1.116, 9.299, 0.556], [4.106, 3.838, 4.922], [0.365, 4.298, 0.581], [8.849, 6.531, 3.404], [3.029, 6.458, 10.107], [3.274, 6.859, 6.44], [2.864, 0.489, 5.803], [1.53, 6.237, 2.965], [2.836, 3.8, 8.118], [9.449, 9.52, 7.49], [5.71, 5.027, 9.139], [0.912, 1.152, 8.966], [9.315, 7.117, 10.592], [5.243, 0.947, 2.439], [9.243, 3.8, 8.404], [6.002, 2.207, 6.825], [6.945, 6.793, 6.239], [9.9, 9.498, 3.697], [6.098, 8.428, 0.667], [10.43, 1.865, 5.923], [0.826, 1.5, 2.409], [3.201, 9.122, 2.975], [5.97, 9.622, 7.72], [3.733, 3.766, 1.55], [4.076, 0.603, 9.992]]}}, "structure_relaxed_by_dft": {"cubic_cell_side_angstrom": 10.617, "positions_angstrom": {"Al": [[7.069, 4.983, 1.483], [2.562, 9.427, 7.899], [8.57, 1.747, 1.779], [0.798, 6.903, 8.395], [10.552, 5.508, 5.827], [8.809, 9.99, 10.385], [7.481, 1.354, 9.262], [7.61, 3.208, 4.045]], "O": [[10.413, 3.025, 9.554], [9.859, 10.252, 5.494], [9.89, 7.731, 8.134], [9.509, 5.377, 9.929], [3.272, 4.93, 3.397], [7.626, 2.692, 8.146], [5.783, 1.192, 8.915], [2.736, 4.563, 6.203], [5.262, 7.83, 6.996], [2.11, 5.431, 1.147], [4.857, 5.792, 5.465], [7.871, 8.452, 10.223], [0.429, 5.013, 4.216], [7.882, 10.344, 8.689], [2.345, 10.107, 9.578], [0.186, 7.622, 3.662], [9.734, 1.186, 7.66], [4.893, 3.598, 7.94], [10.068, 4.152, 6.846], [5.404, 5.028, 2.068], [8.348, 8.461, 3.4], [1.4, 1.35, 4.556], [8.959, 6.256, 5.499], [2.87, 8.913, 6.086], [9.882, 2.956, 1.674], [3.786, 10.468, 1.361], [4.065, 10.561, 4.022], [6.508, 10.247, 1.499], [6.995, 4.282, 10.495], [1.122, 6.52, 6.641], [1.278, 10.482, 7.245], [2.431, 7.758, 8.415], [10.233, 5.953, 1.748], [8.337, 1.093, 0.157], [1.811, 3.064, 1.608], [6.264, 3.397, 5.203], [6.801, 6.673, 4.225], [7.118, 2.079, 2.726], [2.608, 8.015, 1.186], [5.047, 8.134, 2.451], [2.755, 2.101, 9.382], [7.689, 8.589, 6.824], [4.245, 2.595, 3.268], [5.216, 9.392, 9.734], [4.776, 2.102, 0.796], [10.321, 10.029, 9.425], [3.862, 5.845, 8.201], [1.49, 5.258, 9.122], [7.254, 5.489, 7.853], [4.043, 2.055, 6.021], [3.978, 10.508, 7.67], [3.037, 7.332, 3.988], [8.988, 2.581, 4.879], [6.336, 0.364, 6.323], [1.446, 2.444, 7.253], [7.954, 4.58, 2.977], [0.743, 7.442, 10.223], [9.585, 0.685, 2.729], [0.881, 0.843, 0.546], [5.089, 6.764, 10.374], [7.64, 6.669, 1.415], [9.787, 9.093, 1.108], [1.322, 9.967, 2.635], [3.857, 4.477, 10.23]], "Zr": [[4.959, 6.428, 3.472], [1.142, 9.383, 0.481], [4.114, 3.819, 4.962], [0.336, 4.27, 0.517], [8.832, 6.517, 3.449], [2.995, 6.511, 10.183], [3.278, 6.85, 6.484], [2.925, 0.395, 5.738], [1.486, 6.151, 3.035], [2.798, 3.84, 8.153], [9.465, 9.589, 7.421], [5.647, 5.079, 9.187], [0.852, 1.222, 8.953], [9.351, 7.168, 0.173], [5.262, 0.961, 2.439], [8.968, 4.137, 8.442], [5.98, 2.184, 6.881], [6.97, 6.806, 6.257], [9.939, 9.48, 3.621], [6.119, 8.454, 0.677], [10.466, 1.878, 5.956], [0.833, 1.514, 2.424], [3.228, 9.1, 2.861], [5.994, 9.612, 7.75], [3.721, 3.77, 1.571], [4.102, 0.645, 9.987]]}}, "run_times": ["melt and quench on the learned potential PET-MAD-S 1.6 (with VASP's single points, to correct its pressure), 6 runs (98 to 101 atoms): 3,431 to 6,524 s each on 4 vCPUs (AMD EPYC, Intel Xeon).", "r²SCAN+rVV10 relaxation in VASP, 6 runs (98 to 101 atoms): 288 to 587 s each on 16 vCPUs (AMD EPYC, Intel Xeon).", "r²SCAN response to a field in VASP, 4 runs (101 atoms): 968 to 1,579 s each on 16 vCPUs (AMD EPYC, Intel Xeon).", "r²SCAN+rVV10 force constants in VASP, 4 runs (101 atoms): 435 to 635 s each on 16 vCPUs (AMD EPYC).", "r²SCAN+rVV10 elastic constants in VASP, 6 runs (98 to 101 atoms): 744 to 1,074 s each on 16 vCPUs (AMD EPYC, Intel Xeon).", "HSE06 levels in VASP, 4 runs (101 atoms): 163 to 270 s each on 16 vCPUs (AMD EPYC, Intel Xeon).", "r²SCAN optical spectrum in VASP, 4 runs (101 atoms): 669 to 889 s each on 16 vCPUs (AMD EPYC, Intel Xeon)."]}